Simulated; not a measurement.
{"material": "Pd(111) on HfO₂(101) (tetragonal zirconia structure)", "family": "metal films on oxides and halides", "design": {"metal": "Pd(111)", "substrate": "t-HfO2(101)"}, "interface": "Pd(111) on HfO₂(101) (tetragonal zirconia structure)", "metal_structure": "fcc", "model": "A clean film on a clean face, at 0 K. It is strained to a common cell with at least six of its atoms to a layer, and never to a smaller one or a multiple of that, even where the two lattices match, so it usually meets the face at many different sites. The work of adhesion is the work to part them, or twice the metal's surface energy if that is less. The contact angle follows from it by the Young–Dupré equation.", "method": "r²SCAN+rVV10 with PAW at 450 eV, in the DFT code. The learned potential PET-MAD searched for the face's reconstruction and the film's placing, and DFT relaxed the lowest that it found, with the ceramic's lower half held and the film's outer layers rigid. There is no dipole correction. Each material's crystal and surface energy, and an insulator's band edges, were calculated once beforehand, and aren't among this design's timed runs.", "check_against_measurements": {"summary": "The work of adhesion was compared with published wetting, mostly read at second hand (Harding 1970, Ogino 1973, Li 1992, Gladkikh 2015, and others). Nearly all is of liquid drops, whose works were divided by 0.78, the median ratio of the liquids' measured tensions to the calculated surface energies. On 46 pairs, changes were 0.73 J/m² off, against 0.84 for predicting none, but changes of substrate alone were no better than predicting none, and Fe, Co and Ni on silica came out about 1 J/m² too low. So the least change is supported only for a change of metal. A single contact angle, fitted to all pairs, does better, at 0.60. Pairs that reacted in the laboratory were left out, though some are allowed here, such as Ti on MgO. The angle was not scored, and the height and the barrier are unchecked. Three pairs that were found later, on Y₂O₃ and BaTiO₃, were missed by 0.4 to 0.6 J/m², and leave those figures nearly as they are. Only 16 of the listed crystals were compared, so the rest are unchecked, as are films of Sb, Bi and compounds.", "properties": {"work of adhesion": {"bar": "missed, with an error in a change of 0.73 J/m² where at most 0.45 was allowed, and 73% of signs right where 80% were needed", "least_change_taken_as_resolved": "0.8 J/m²"}}, "failed": {"a work of adhesion's change between two substrates": "an error in a change of 0.68 J/m², against a bar of 0.45 and 0.60 for predicting no change"}}, "work_of_adhesion_J_per_m2": 1.33, "work_to_part_J_per_m2": 1.33, "work_to_part_before_sides_relax_J_per_m2": 1.54, "work_to_part_by_PET_MAD_J_per_m2": 0.94, "given_back_as_sides_relax_J_per_m2": {"film": 0.01, "ceramic": 0.2}, "contact_angle_degrees": 107, "metal_surface_energy_J_per_m2": 1.89, "ceramic_surface_energy_mean_of_both_faces_J_per_m2": 1.57, "first_layer_above_highest_ceramic_atom_angstrom": 2.03, "first_layer_to_nearest_ceramic_atom": {"Pd–O": {"least_angstrom": 2.11, "mean_angstrom": 2.6, "film_atoms": 7, "film_atoms_near_the_least": 3, "near_means_within_angstrom": 0.35}, "Pd–Hf": {"least_angstrom": 2.72, "mean_angstrom": 3.15, "film_atoms": 7, "film_atoms_near_the_least": 1, "near_means_within_angstrom": 0.35}}, "in_the_top_angstrom_of_a_cell_of_the_bare_face": "2 O and 2 Hf", "area_angstrom2": 44.9, "film_principal_strains": [-0.0032, -0.0197], "angle_as_laid_between_film_shortest_in_plane_bond_and_face_shortest_repeat_degrees": 19.4, "k_mesh": [4, 4, 1], "electron_barrier_with_HSE06_edges_eV": 3.14, "ceramic_HSE06_gap_on_its_mesh_eV": 6.36, "barrier_range_over_the_middle_atoms_eV": 0.62, "barrier_definition": "The bulk's HSE06 conduction edge, lined up on the electrostatic potential at the slab's middle atoms, less the slab's r²SCAN+rVV10 Fermi level. The range is the span of those atoms' line-ups. That span is between single sites of a thin, relaxed slab, and isn't the mean's error. In 173 test designs the innermost atoms alone moved the mean by at most about 0.25 eV.", "bulk_HSE06_and_r2SCAN_edges_seconds_on_16_CPUs": 11, "structure_relaxed_by_PET_MAD": {"cell_angstrom": [[0.0, -7.137, 0.0], [6.285, -3.569, 0.0], [0.0, 0.0, 27.456]], "elements": ["O", "O", "O", "O", "Hf", "Hf", "Hf", "Hf", "O", "O", "O", "O", "O", "O", "O", "O", "Hf", "Hf", "Hf", "Hf", "O", "O", "O", "O", "O", "O", "O", "O", "Hf", "Hf", "Hf", "Hf", "O", "O", "O", "O", "Pd", "Pd", "Pd", "Pd", "Pd", "Pd", "Pd", "Pd", "Pd", "Pd", "Pd", "Pd", "Pd", "Pd", "Pd", "Pd", "Pd", "Pd", "Pd", "Pd", "Pd", "Pd", "Pd", "Pd", "Pd", "Pd", "Pd", "Pd"], "positions_angstrom": [[5.249, -5.54, 5.5], [5.249, -9.108, 5.5], [1.784, -7.182, 5.749], [1.784, -3.613, 5.749], [4.037, -7.074, 6.448], [4.037, -3.506, 6.448], [0.816, -5.418, 6.359], [0.816, -1.849, 6.359], [3.204, -5.347, 7.045], [3.204, -8.916, 7.045], [5.906, -7.262, 7.266], [5.906, -3.693, 7.266], [1.049, -5.47, 8.417], [1.049, -1.901, 8.417], [3.782, -7.137, 8.719], [3.782, -3.569, 8.719], [6.078, -7.137, 9.303], [6.078, -3.569, 9.303], [2.936, -5.353, 9.303], [2.936, -1.784, 9.303], [5.198, -5.366, 9.804], [5.232, -8.944, 9.997], [1.674, -7.17, 10.19], [1.658, -3.689, 10.192], [3.145, -5.376, 11.436], [3.056, -1.843, 11.339], [5.787, -7.098, 11.661], [5.83, -3.677, 11.666], [1.81, -7.184, 12.226], [1.85, -3.619, 12.223], [4.962, -5.388, 12.42], [4.974, -8.96, 12.214], [0.896, -5.387, 12.756], [0.985, -1.85, 12.935], [3.678, -7.29, 13.127], [3.75, -3.474, 13.119], [6.653, -10.541, 15.126], [5.769, -8.0, 15.106], [4.883, -12.584, 15.167], [3.965, -10.074, 15.125], [9.4, -11.04, 15.137], [8.448, -15.655, 15.165], [7.536, -13.073, 15.083], [6.353, -12.075, 17.445], [5.435, -9.54, 17.415], [4.566, -6.993, 17.456], [3.643, -11.585, 17.456], [9.044, -12.595, 17.393], [8.148, -10.058, 17.434], [7.247, -14.619, 17.419], [6.035, -13.63, 19.709], [5.137, -11.081, 19.709], [4.239, -8.532, 19.709], [3.342, -5.983, 19.709], [8.729, -14.14, 19.709], [7.831, -11.591, 19.709], [6.933, -9.042, 19.709], [6.634, -10.571, 21.956], [5.736, -8.022, 21.956], [4.838, -12.611, 21.956], [3.94, -10.062, 21.956], [9.328, -11.081, 21.956], [8.43, -15.669, 21.956], [7.532, -13.12, 21.956]]}, "structure_relaxed_by_DFT": {"cell_angstrom": [[0.0, -7.137, 0.0], [6.285, -3.569, 0.0], [0.0, 0.0, 27.456]], "elements": ["O", "O", "O", "O", "Hf", "Hf", "Hf", "Hf", "O", "O", "O", "O", "O", "O", "O", "O", "Hf", "Hf", "Hf", "Hf", "O", "O", "O", "O", "O", "O", "O", "O", "Hf", "Hf", "Hf", "Hf", "O", "O", "O", "O", "Pd", "Pd", "Pd", "Pd", "Pd", "Pd", "Pd", "Pd", "Pd", "Pd", "Pd", "Pd", "Pd", "Pd", "Pd", "Pd", "Pd", "Pd", "Pd", "Pd", "Pd", "Pd", "Pd", "Pd", "Pd", "Pd", "Pd", "Pd"], "positions_angstrom": [[5.249, -5.54, 5.5], [5.249, -9.108, 5.5], [1.784, -7.182, 5.749], [1.784, -3.613, 5.749], [4.037, -7.074, 6.448], [4.037, -3.506, 6.448], [0.816, -5.418, 6.359], [0.816, -1.849, 6.359], [3.204, -5.347, 7.045], [3.204, -8.916, 7.045], [5.906, -7.262, 7.266], [5.906, -3.693, 7.266], [1.049, -5.47, 8.417], [1.049, -1.901, 8.417], [3.782, -7.137, 8.719], [3.782, -3.569, 8.719], [6.078, -7.137, 9.303], [6.078, -3.569, 9.303], [2.936, -5.353, 9.303], [2.936, -1.784, 9.303], [5.193, -5.365, 9.776], [5.225, -8.944, 9.963], [1.676, -7.181, 10.179], [1.662, -3.675, 10.183], [3.151, -5.376, 11.411], [3.069, -1.846, 11.329], [5.762, -7.101, 11.616], [5.813, -3.672, 11.632], [1.807, -7.195, 12.209], [1.873, -3.624, 12.21], [4.967, -5.389, 12.403], [4.975, -8.95, 12.193], [0.899, -5.387, 12.692], [0.968, -1.859, 12.866], [3.674, -7.282, 13.097], [3.757, -3.48, 13.096], [6.697, -10.538, 15.14], [5.797, -8.012, 15.111], [4.912, -12.586, 15.12], [4.001, -10.078, 15.118], [9.428, -11.04, 15.128], [8.463, -15.65, 15.163], [7.559, -13.079, 15.077], [6.363, -12.085, 17.43], [5.445, -9.539, 17.407], [4.569, -6.99, 17.437], [3.662, -11.584, 17.438], [9.051, -12.596, 17.376], [8.158, -10.054, 17.427], [7.255, -14.624, 17.413], [6.038, -13.634, 19.687], [5.14, -11.086, 19.687], [4.242, -8.536, 19.687], [3.344, -5.988, 19.687], [8.731, -14.144, 19.687], [7.834, -11.595, 19.687], [6.936, -9.046, 19.687], [6.636, -10.576, 21.934], [5.738, -8.027, 21.934], [4.84, -12.615, 21.934], [3.943, -10.066, 21.934], [9.33, -11.086, 21.934], [8.432, -15.674, 21.934], [7.534, -13.125, 21.934]]}, "run_times": ["search of a film's placings with PET-MAD (64 atoms): 71 s on 16 vCPUs (AMD EPYC).", "r²SCAN+rVV10 relaxation of a slab, 5 runs (28 to 64 atoms): 23 to 127 s each on 16 vCPUs (AMD EPYC, Intel Xeon).", "r²SCAN+rVV10 levels of a slab (64 atoms): 46 s on 16 vCPUs (AMD EPYC)."]}